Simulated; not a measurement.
{"formula": "CaYCuSe3", "space_group": "Cmcm", "property": "effective masses", "method": {"name": "r²SCAN without spin–orbit coupling or phonons, as the bare bands' conductivity masses, averaged over each edge's carriers at 300 K", "program": "The DFT code and BoltzTraP2 26.3.1", "known_error": "In our tests against HSE06 with spin–orbit coupling, r²SCAN's mean masses were 8% off for the electrons of 12 semiconductors and 13% off for the holes of nine, which were mostly too light."}, "notes": ["A carrier's mass is the harmonic mean over directions.", "The distance to the next band is the least at one k-point, among the states within 0.1 eV of the edge.", "Coordinates of k are in the reciprocal axes of the conventional cell.", "The remaining notes are on the crystal's structure and ground state.", "r²SCAN puts Cu's and Ag's filled d levels too high, so such a compound's gap is typically 0.6 to 1.1 eV too narrow, and can close."], "values": {"electron_mass_mₑ": 0.71, "electron_masses_by_direction_mₑ": {"along a": 0.37, "along c": 1.2, "along b": 1.5}, "electron_density_of_states_mass_mₑ": 0.93, "effective_density_of_conduction_states_at_300_K_per_cm3": 2.2e+19, "conduction_bottom_at": "zone-boundary point k = (0, 1, 0)", "distance_to_the_next_conduction_band_eV": 0.23, "hole_mass_mₑ": 0.93, "hole_masses_by_direction_mₑ": {"along c": 0.55, "along a": 1.0, "along b": 2.1}, "hole_density_of_states_mass_mₑ": 1.2, "effective_density_of_valence_states_at_300_K_per_cm3": 3.1e+19, "valence_top_at": "Γ", "distance_to_the_next_valence_band_eV": 0.0}, "structure": {"cell": {"a": 3.994, "b": 13.166, "c": 10.63}, "sites": [["Ca", "4c", 0, 0.2432, 0.25], ["Y", "4a", 0, 0, 0], ["Cu", "4c", 0, 0.5245, 0.25], ["Se", "4c", 0, 0.9126, 0.25], ["Se", "8f", 0, 0.3579, 0.5735]], "relaxed_in": "r²SCAN", "starting_structure": "a calculated one, made by putting other elements into a structure from the Materials Project or the Crystallography Open Database and relaxing it with the learned potential PET-OMat"}, "ground_state": {"method": "r²SCAN", "program": "dft", "energy_above_hull_meV_per_atom": 0, "magnetic_order": "none"}, "run_times": {"this_property": ["r²SCAN single point with band energies, 2 runs (12 atoms, 48 k-points): 18 s (bands at 27 k-points) and 22 s (bands at 50 k-points) on 4 vCPUs (AMD EPYC).", "r²SCAN single point with band energies, 4 runs (12 atoms, 48 k-points): from 16 s (bands at 129 k-points) to 19 s (bands at 320 k-points) on 16 vCPUs (AMD EPYC), summing to 71 s.", "BoltzTraP2, band interpolation and Boltzmann transport (12 atoms, 6 bands, 421 irreducible k-points): 12 s on 4 vCPUs (AMD EPYC).", "Together these used 22 vCPU-minutes."]}}